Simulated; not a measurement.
{"formula": "InMoS2", "space_group": "P6_3/mmc", "property": "electric field gradients and quadrupole couplings", "method": {"name": "r²SCAN+rVV10", "program": "dft", "known_error": "In our tests on 74 crystals, 83 quadrupole couplings of various elements lay typically 10% from the measured ones, and within 25% four times in five, though small ones can be far off."}, "notes": ["The gradients are for atoms at rest. Vzz is the tensor's principal value of largest size. A coupling is the size of eQVzz/h, for the isotope's tabulated quadrupole moment Q (Stone, IAEA, INDC(NDS)-0833, 2021).", "Spin–orbit coupling is left out, which can move the gradients at and beside In. In our tests it moved some heavy elements' by next to nothing, and Bi's in Bi₂Se₃ by over half."], "caution": "Some of these results are doubtful; see the notes after them.", "values": {"sites": {"In": {"Vzz_1e21_V_per_m2": 21.2, "asymmetry": 0.0, "Vzz_axis": "along c", "isotope": "115In", "quadrupole_coupling_size_MHz": 396, "highest_NQR_line_MHz": 66.1}, "Mo": {"Vzz_1e21_V_per_m2": -5.6, "asymmetry": 0.0, "isotope": "95Mo", "quadrupole_coupling_size_MHz": 2.98, "highest_NQR_line_MHz": 0.893}, "S": {"Vzz_1e21_V_per_m2": -2.9, "asymmetry": 0.0, "isotope": "33S", "quadrupole_coupling_size_MHz": 4.87, "highest_NQR_line_MHz": 2.44}}}, "structure": {"cell": {"a": 3.18, "c": 18.183}, "sites": [["In", "2a", 0, 0, 0], ["Mo", "2b", 0, 0, 0.25], ["S", "4f", "1/3", "2/3", 0.1636]], "relaxed_in": "r²SCAN+rVV10", "starting_structure": "a calculated one from the Alexandria database"}, "ground_state": {"method": "r²SCAN+rVV10", "program": "dft", "energy_above_hull_meV_per_atom": 77, "magnetic_order": "none"}, "notes_on_the_results": {"notes": ["By Löwdin's projections, In's p orbital along the axis of Vzz holds 0.33 electrons, and the two across it 0.61 each on average. These counts move charge from anions to cations, so they compare only between sites with like neighbours, and to about 0.03 electron. In our tests such counts followed large changes of a gradient, but not always those of about 10%.", "At Mo and S, a coarser mesh of k-points may change the gradient by up to a quarter, or by 0.04 × 10²¹ V/m² where it is small."]}, "run_times": {"this_property": ["r²SCAN+rVV10 single point with electric field gradients, 2 runs (8 atoms): 10 s (1,600 k-points) and 12 s (3,380 k-points) on 16 vCPUs (AMD EPYC).", "r²SCAN+rVV10 single point (8 atoms, 768 k-points): 32 s on 4 vCPUs (Intel Xeon).", "Together these used 8.0 vCPU-minutes."]}}